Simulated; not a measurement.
{"formula": "FeSi4P4", "space_group": "P1", "property": "Seebeck coefficient against doping and temperature", "of": {"carriers": "electrons"}, "method": {"name": "Boltzmann equation at a constant relaxation time, on HSE06's bands with spin–orbit coupling, as our own script fitted them to its levels and r²SCAN's", "program": "The DFT code and BoltzTraP2 26.3.1"}, "notes": ["BoltzTraP2 interpolated the bands from 676 k-points that symmetry leaves distinct, and misses further points near the edges by about 2 meV.", "Each mass is that of one parabolic band with as many electrons and the same conductivity or Seebeck coefficient.", "The values without an axis are for grains of all orientations side by side. In so low a symmetry the axes are the conductivity's principal ones, which are found anew at each doping and temperature.", "While one sign of carrier conducts, the coefficient depends on how the relaxation time changes with energy, and not on its length. The second set of values has scattering in proportion to the density of states, which in doped crystals missed measurements by more, nearly always falling short, and sometimes had the wrong sign.", "Doping only moves the Fermi level in the static crystal's bands, which is crude at 10²¹ per cm³. Phonon drag and polarons are left out, and whether the crystal can be so doped or so heated isn't calculated.", "The remaining notes are on the crystal's structure and ground state.", "The gap in r²SCAN is typically 20 to 30% too narrow, by our tests."], "caution": "Some of these results are doubtful; see the notes after them.", "structure": {"cell": {"a": 4.873, "b": 5.545, "c": 6.06, "alpha": 85.34, "beta": 68.37, "gamma": 70.39}, "sites": [["Fe", "1a", 0, 0, 0], ["Si", "1a", 0.2385, 0.3382, 0.431], ["Si", "1a", 0.3458, 0.5999, 0.8853], ["Si", "1a", 0.681, 0.7771, 0.2165], ["Si", "1a", 0.8473, 0.9715, 0.6973], ["P", "1a", 0.1568, 0.0112, 0.3092], ["P", "1a", 0.3296, 0.2194, 0.7686], ["P", "1a", 0.6341, 0.3998, 0.1177], ["P", "1a", 0.7637, 0.6423, 0.5646]], "relaxed_in": "r²SCAN", "starting_structure": "a calculated one from the Materials Project"}, "values": {"net_doping_per_cm3": [1e+18, 1e+19, 1e+20, 1e+21], "seebeck_coefficient_microvolt_per_K": {"300 K": [-472, -278, -122, -33], "600 K": [-584, -388, -206, -71], "900 K": [-650, -452, -262, -109]}, "seebeck_coefficient_with_scattering_by_density_of_states_microvolt_per_K": {"300 K": [-421, -225, -53, -9], "600 K": [-504, -307, -127, -25], "900 K": [-564, -367, -180, -44]}, "seebeck_coefficient_by_axis_microvolt_per_K": {"best conducting": {"300 K": [-469, -274, -113, -31], "600 K": [-572, -376, -193, -67], "900 K": [-637, -440, -250, -104]}, "second": {"300 K": [-476, -284, -149, -35], "600 K": [-620, -424, -238, -75], "900 K": [-680, -482, -287, -112]}, "third": {"300 K": [-480, -283, -116, -31], "600 K": [-571, -374, -192, -74], "900 K": [-638, -441, -253, -122]}}, "conductivity_over_relaxation_time_1e18_per_ohm_m_s": {"300 K": [0.053, 0.53, 5.3, 41], "600 K": [0.051, 0.51, 5.0, 39], "900 K": [0.047, 0.47, 4.6, 38]}, "conductivity_over_relaxation_time_by_axis_1e18_per_ohm_m_s": {"best conducting": {"300 K": [0.1, 1.0, 9.7, 61], "600 K": [0.091, 0.91, 8.6, 59], "900 K": [0.079, 0.78, 7.5, 57]}, "second": {"300 K": [0.033, 0.33, 3.8, 47], "600 K": [0.038, 0.39, 4.2, 44], "900 K": [0.041, 0.41, 4.3, 41]}, "third": {"300 K": [0.025, 0.25, 2.3, 15], "600 K": [0.024, 0.23, 2.2, 15], "900 K": [0.02, 0.2, 1.9, 15]}}, "undoped_seebeck_coefficient_microvolt_per_K": {"900 K": -376}, "undoped_seebeck_coefficient_with_scattering_by_density_of_states_microvolt_per_K": {"900 K": -530}, "undoped_seebeck_coefficient_by_axis_microvolt_per_K": {"best conducting": {"900 K": -359}, "second": {"900 K": -564}, "third": {"900 K": -136}}, "undoped_conductivity_over_relaxation_time_1e18_per_ohm_m_s": {"900 K": 0.00015}, "undoped_conductivity_over_relaxation_time_by_axis_1e18_per_ohm_m_s": {"best conducting": {"900 K": 0.00026}, "second": {"900 K": 0.00012}, "third": {"900 K": 7.7e-05}}, "undoped_carriers_of_each_sign_per_cm3": {"900 K": 2200000000000000.0}, "fermi_level_above_the_conduction_band_bottom_eV": {"300 K": [-0.08, -0.01, 0.09, 0.3], "600 K": [-0.21, -0.09, 0.05, 0.29], "900 K": [-0.38, -0.2, -0.01, 0.27]}, "conductivity_mass_in_electron_masses": {"300 K": [0.53, 0.53, 0.53, 0.69], "600 K": [0.55, 0.55, 0.57, 0.71], "900 K": [0.6, 0.6, 0.62, 0.75]}, "seebeck_mass_in_electron_masses": {"300 K": [0.85, 0.85, 1.0, 1.1], "600 K": [1.0, 1.0, 1.1, 1.2], "900 K": [1.1, 1.1, 1.2, 1.3]}, "highest_power_factor_over_relaxation_time_1e10_W_per_m_K2_s": {"300 K": 9.3, "600 K": 25, "900 K": 45}, "doping_at_that_power_factor_per_cm3": {"300 K": 2e+20, "600 K": 3e+20, "900 K": 6e+20}, "seebeck_coefficient_at_that_power_factor_microvolt_per_K": {"300 K": -88, "600 K": -133, "900 K": -133}, "with_a_coefficient_of_at_least_100_microvolt_per_K": {"highest_power_factor_over_relaxation_time_1e10_W_per_m_K2_s": {"300 K": 9.0}, "doping_at_that_power_factor_per_cm3": {"300 K": 2e+20}, "seebeck_coefficient_at_that_power_factor_microvolt_per_K": {"300 K": -100}}, "gap_of_these_bands_eV": 1.76}, "ground_state": {"method": "r²SCAN", "program": "dft", "energy_above_hull_meV_per_atom": 0, "magnetic_order": "none"}, "notes_on_the_results": {"notes": ["The bands are r²SCAN's, corrected by a fit to HSE06's own levels at 108 k-points. Near the edges the fit misses a point that is left out of it by about 27 meV, on average.", "The bands have a gap of 1.76 eV, against a gap of 1.27 eV in r²SCAN with spin–orbit coupling.", "Within 0.3 eV of their bottom, the conduction bands have minima at the zone-boundary point k = (0, 0, 0.5) (one valley), at the zone-boundary point k = (0, 0.5, −0.5) (one valley, 0.10 eV higher) and at the zone-boundary point k = (0, 0.5, 0) (one valley, 0.20 eV higher). Here k is in the reciprocal axes of the conventional cell. Valleys with a barrier of under 15 meV between them count as one.", "The undoped values hang on the gap, and the coefficient above all on the assumption that electrons and holes have the same relaxation time. At 900 K they hold only for a perfect crystal, since a real one's defects can outnumber so few carriers. At 900 K the coefficient can be tens of μV/K off, since the sums count no state over 18 kT from the Fermi level. At 300 and 600 K the gap is too wide for the sums to give them.", "The highest power factor is sought among the dopings of 10¹⁷ to 10²¹ per cm³ that give the coefficient the carriers' own sign, and leave the Fermi level within 0.5 eV of the gap. At 300 K its coefficient is under 100 μV/K in size, so the carriers' own conduction of heat would leave a poor thermoelectric."], "on_the_method": {"known_error": "In our only tests with gaps over 1 eV in r²SCAN, on three oxides and TiCoSb, whose gaps reach 2.2 eV, it fell short of all 14 measured coefficients, typically by a third."}}, "run_times": {"this_property": ["r²SCAN+SOC single point with band energies, 8 runs (9 atoms, 75 k-points): from 13 s (bands at 31 k-points) to 32 s (bands at 217 k-points) on 16 vCPUs (AMD EPYC), summing to 3.4 min.", "Gaussian-process model of a hybrid's correction to the bands, 5 runs: 3 to 8 s each on 4 vCPUs (AMD EPYC), summing to 29 s.", "HSE06+SOC single point with band energies, 4 runs (9 atoms, 60 k-points, light settings): from 1.8 min (bands at 23 k-points) to 2.1 min (bands at 18 k-points) on 16 vCPUs (AMD EPYC), summing to 7.8 min.", "BoltzTraP2, band interpolation and Boltzmann transport (9 atoms, 16 bands, 676 irreducible k-points): 17 s on 4 vCPUs (AMD EPYC).", "BoltzTraP2, band interpolation and search for valleys (9 atoms, 16 bands, 676 irreducible k-points): 10 s on 4 vCPUs (AMD EPYC).", "Together these used 3.0 vCPU-hours."]}}